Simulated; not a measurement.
{"formula": "Au5ZnBi", "space_group": "P4/mmm", "property": "Bader charges", "method": {"name": "r²SCAN, with Bader's analysis of the density", "program": "our DFT code", "known_error": "In our tests on over 100 crystals, our DFT code's and VASP's mean charges of an element differed by 0.01 e in the median, and by about 0.3 e at most, in perchlorates, where our DFT code's match a calculation with all the electrons."}, "notes": ["A Bader charge is not an oxidation state: in a salt it's usually smaller, and in an alloy it also counts how the atoms share the space.", "Our own script averages the atoms' charges, and gives any maximum of the density on a bond between two like atoms of a non-metal or metalloid to those atoms.", "Electrons between the atoms, as in an electride, count as an atom's unless the density has a maximum there.", "The values leave out spin–orbit coupling."], "structure": {"cell": {"a": 3.986, "c": 8.779}, "sites": [["Au", "1a", 0, 0, 0], ["Au", "4i", 0, 0.5, 0.237], ["Zn", "1c", 0.5, 0.5, 0], ["Bi", "1b", 0, 0, 0.5]], "relaxed_in": "r²SCAN", "starting_structure": "a calculated one from the Alexandria database"}, "values": {"mean_charges_e": {"Au": -0.27, "Zn": 0.72, "Bi": 0.64}, "mean_basin_volumes_Å3": {"Au": 20.3, "Zn": 11.4, "Bi": 26.8}}, "ground_state": {"method": "r²SCAN", "program": "our DFT code", "energy_above_hull_meV_per_atom": 68, "magnetic_order": "none"}, "run_times": {"this_property": ["Our DFT code, r²SCAN single point with Bader charges (7 atoms, 576 k-points): 18 s on 4 vCPUs (AMD EPYC)."]}}